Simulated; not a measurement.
{"formula": "KSrB12", "space_group": "Fm-3m", "property": "relaxed structure and formation energy", "method": {"name": "r²SCAN", "program": "dft", "known_error": "On alloys and other crystals with few anions or none in our tests, it missed measured formation enthalpies by 0.05 eV per atom and volumes by 1.5% on average. Its competing phases and elements may have used any of our builds. Put on one zero, their energies agreed within 0.13 meV per atom in nine of ten, but about one magnetic run in fifty ended in another state."}, "notes": ["A learned potential took the relaxation's first steps, and DFT finished it. No distortion of lower symmetry was looked for, except any that an order of spins or orbitals brings, so the crystal may be unstable against one.", "The hull is built from a list of measured and predicted phases of these elements, in the same method. Most of those were relaxed by a learned potential and then loosely by DFT, which in a few left the potential's cell as it was.", "The states at the Fermi level are averaged over about 0.1 eV.", "Our list of phases has no other structure of this formula, so none was compared."], "values": {"formation_energy_eV_per_atom": -0.318, "energy_above_hull_meV_per_atom": 0, "cohesive_energy_eV_per_atom": 5.81, "band_gap_eV": 0.0, "states_at_fermi_level_per_eV_per_atom": 0.11, "unenhanced_sommerfeld_coefficient_mJ_per_K2_per_mol_of_atoms": 0.26, "density_g_per_cm3": 2.88, "volume_Å3_per_atom": 10.56, "magnetic_order": "none", "dimensions_of_bonding": 3, "is_polar": false, "nearest_neighbours_Å": {"B–B": 1.69, "K–B": 3.08, "Sr–B": 3.08}, "neighbours": {"K": "24 B at 3.08 Å", "Sr": "24 B at 3.08 Å", "B": "5 B (1 at 1.69 and 4 at 1.78 Å), 2 K at 3.08 Å and 2 Sr at 3.08 Å"}, "lowest_mixture_of_other_formulas": [{"formula": "KB6", "space_group": "Pm-3m", "share_of_atoms": 0.5, "formation_energy_eV_per_atom": -0.081, "structure_is_from": "the Materials Project"}, {"formula": "SrB6", "space_group": "Pm-3m", "share_of_atoms": 0.5, "formation_energy_eV_per_atom": -0.527, "structure_is_from": "the Materials Project"}], "energy_above_that_mixture_meV_per_atom": -14}, "structure": {"cell": {"a": 8.393}, "sites": [["K", "4a", 0, 0, 0], ["Sr", "4b", 0.5, 0.5, 0.5], ["B", "48g", 0.1004, 0.25, 0.25]], "relaxed_in": "r²SCAN", "before_relaxation": {"source": "a calculated one from the Alexandria database", "space_group": "Fm-3m", "cell": {"a": 8.419}, "sites": [["K", "4a", 0, 0, 0], ["Sr", "4b", 0.5, 0.5, 0.5], ["B", "48g", 0.1004, 0.25, 0.25]]}}, "notes_on_the_results": {"notes": ["The formation energy is relative to bcc K, fcc Sr (ferromagnetic in r²SCAN, unlike the real metal; the moments lower that metal by about 8 meV per Sr atom) and α-rhombohedral B.", "The relaxed crystal is itself among the listed phases, one from Alexandria.", "No moments survive from a start with parallel spins.", "Its Fermi level lies about 0.9 eV below a gap of about 0.4 eV, with 1 hole between them for every 14 atoms."]}, "run_times": {"relaxation_and_ground_state": ["The learned potential PET-MAD, first guess at the structure, which DFT may not use (14 atoms): 11 s on 4 vCPUs (AMD EPYC).", "r²SCAN single point, 4 runs (14 atoms): from 3 s (6×6×6 k-mesh, light settings) to 5 s (6×6×6 k-mesh, spin-polarised, light settings) on 4 vCPUs (AMD EPYC), summing to 16 s.", "r²SCAN relaxation (14 atoms, 7×7×7 k-mesh, 6 steps): 9 s on 16 vCPUs (Intel Xeon).", "r²SCAN single point with band energies (14 atoms, 7×7×7 k-mesh, bands at 68 k-points): 7 s on 4 vCPUs (AMD EPYC).", "Together these used 4.7 vCPU-minutes."]}}